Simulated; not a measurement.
{"step": "Al(CH3)2Cl* → Al(CH3)Cl* + CH3*", "face": "CoAl(110)", "about": "Part of a network of reactions for the thermal atomic layer deposition of CoAl on itself. The slab was cut from the crystal at rev-vdW-DF2's lattice (a = 2.839 Å), and is 6.2 Å thick, with its lowest 50% of atoms held and Al and Co outermost. It's the face that NiAl and RhAl have lowest in rev-vdW-DF2, and its surface energy is 5% above that of CoAl's own lowest, (210), at the middle of the film's range of chemical potentials. In rev-vdW-DF2's tests of this slab with Cl, CO and an adatom, a finer k-mesh than the energies' moved an energy of adsorption by up to 0.02 eV (0.8%), a wider cell (where the site was the same) by 0.006 eV (0.3%), and more held layers by 0.04 eV (1.9%), where the percentages are of those energies' mean size. The clean slab has no moment in rev-vdW-DF2, but r²SCAN+rVV10 has a magnetic state that is 41 meV an atom lower, which isn't used.", "method": "Plane-wave PAW DFT in our DFT code. rev-vdW-DF2 made the structures and vibrations, from starts that learned potentials proposed, and r²SCAN+rVV10, optB88-vdW and RPBE are single points on those structures. optB88-vdW is close kin to rev-vdW-DF2, so their agreement shows little, and RPBE has no dispersion, so it binds large fragments too weakly. A star marks what is adsorbed. Each fragment is alone in its cell on a clean face, where a film that grows is crowded and rough. Energies are electronic, with no zero-point energy unless they say so. The slab is Al32Co32, with its lowest 32 atoms held, in a cell of 0.91 nm² by 25 Å, with a dipole correction. Its k-mesh is 2×2 shifted for structures and 3×3 shifted for energies, which are extrapolated from a Gaussian smearing of 0.2 eV. Each energy had a search for lower electronic states. rev-vdW-DF2's also tested for a magnet, and the other methods have spin only where it found one. Wavenumbers are with the slab held still, so by the reduced mass the stretch of a bond to one of its atoms is too low, by up to about half where that atom is much the lighter. Reactants and products are each at their lowest found, and apart, from runs that aren't among those timed here. For a metal complex that any cycle doses, a whole silane, H2, O2, O3 and N2O, that is only among the forms in which it lands from the gas. Free molecules and solids were relaxed in rev-vdW-DF2 too, in cells and meshes of their own, and each method has one cutoff for them and the slab. Atoms count as bonded within 1.22 times the sum of their covalent radii plus 0.1 Å, and hollows of different stacking aren't told apart.", "search": "The learned potential PET-MAD began 18 scans and 40 guesses with the bonds half made, and refined the lowest, which it also tried at 24 other places. Another learned potential climbed from 32 copies of the lowest tops. DFT tried 2 of the lowest paths, and a lower one may exist. Moves between sites and conformers are taken to be faster than the step. One calculator jumped between all these structures, which is the likely cause of any warning on its trajectory's energy.", "known_errors": ["Against 15 barriers of small molecules on Ru, Rh, Ir and NiAl, derived from measurements (three are those of functionals that match molecular beams, one of them RPBE), the mean absolute error was 0.41 eV (46% of the mean size) in rev-vdW-DF2, 0.50 (55%) in r²SCAN+rVV10, 0.35 (39%) in optB88-vdW and 0.16 (18%) in RPBE. On average rev-vdW-DF2 put the 7 from the gas 0.56 eV (77%) too low, the 5 splittings on the surface 0.29 eV (31%) too low and the 3 recombinations 0.28 eV (22%) too high. In rev-vdW-DF2, 29 differences between them of over 0.2 eV (0.87 on average) were 58% off, and 86% had the right sign. So rev-vdW-DF2 missed our pass mark (0.2 eV and 25%, with differences under 50% off and 85% right in sign). RPBE met it. Trends between faces are barely tested. No measured case had a halogen, a precursor or a large ligand, or was on Mo or a silicide.", "In all 26 whole reactions that were checked against tabulated enthalpies (of metal halides, carbonyls and RuO₄), all four methods put the way from the gaseous precursor to the film too far uphill, by a mean 1.6 to 1.9 eV a molecule (47% to 57% of the mean size). Their spread doesn't show this error, and how it's shared among the steps is unknown.", "A random 162 steps were searched again on PET-MAD alone, about three times as hard and from another seed. In rev-vdW-DF2 its top was over 0.1 eV lower (about 14% of a typical barrier) in 24, and that much higher in 11. Only 10 of the lower ones were converged saddles that lead to the products, and those were at most 0.5 eV lower.", "As a test of the program alone, VASP made r²SCAN+rVV10 single points on the same structures for 1099 steps of smaller fragments without spin. Its barriers differed from our DFT code's by a mean 0.004 eV (0.6% of their mean size), and by at most 0.03."], "outcome": "The top is a saddle that was converged on DFT's forces, with a negative curvature along its mode. DFT relaxations from its two sides gave the structures before and after it. Those could stop at 0.05 eV/Å, so either may be a shelf and no true minimum.", "top_above_the_reactants_eV": {"r²SCAN+rVV10": 0.09, "optB88-vdW": 0.26, "RPBE": 0.33}, "top_above_the_free_molecule_eV": {"r²SCAN+rVV10": -1.63, "optB88-vdW": -1.28, "RPBE": -0.2, "signs": "agree"}, "reaction_energy_eV": {"rev-vdW-DF2": -0.6, "r²SCAN+rVV10": -0.85, "optB88-vdW": -0.47, "RPBE": -0.5, "range": "0.38 eV, 63% of their mean size (0.38 eV without RPBE)", "signs": "agree"}, "rates": {"about": "By transition-state theory, at kT/h over the highest in free energy of the top and the two sides, with no tunnelling, diffusion or count of equivalent paths. Where two fragments meet, a constant is per site, and is to be multiplied by both coverages. The adsorbate's atoms vibrate harmonically on a rigid slab, with imaginary modes and those under 50 cm⁻¹ raised to that, which understates the entropy of what is loosely bound.", "°C": [200, 300, 400], "forward": {"rev-vdW-DF2_zero_point_change_to_the_top_eV": -0.03, "rev-vdW-DF2_prefactor_over_the_top_at_300_°C_per_s": "7.1e+11", "log10_rate_constant_per_s": {"rev-vdW-DF2": [9.9, 10.2, 10.5], "r²SCAN+rVV10": [11.2, 11.3, 11.4], "optB88-vdW": [9.4, 9.8, 10.1], "RPBE": [8.6, 9.2, 9.6], "range": [2.6, 2.1, 1.8], "range_without_RPBE": [1.8, 1.5, 1.3]}}, "backward": {"rev-vdW-DF2_zero_point_change_to_the_top_eV": 0.01, "rev-vdW-DF2_prefactor_over_the_top_at_300_°C_per_s": "1.6e+12", "log10_rate_constant_per_s": {"rev-vdW-DF2": [3.4, 4.9, 6.0], "r²SCAN+rVV10": [2.1, 3.9, 5.2], "optB88-vdW": [4.4, 5.8, 6.7], "RPBE": [3.3, 4.9, 6.0], "range": [2.3, 1.9, 1.5], "range_without_RPBE": [2.3, 1.9, 1.5]}}, "from_the_gas": {"about": "Of an ideal gas that is trapped at every collision, and then either leaves or takes this step, on 15 sites a nm².", "collisions_per_site_and_s_at_10_Pa": [8400.0, 7600.0, 7000.0], "log10_chance_per_collision": {"rev-vdW-DF2": [0.0, 0.0, 0.0], "r²SCAN+rVV10": [0.0, 0.0, 0.0], "optB88-vdW": [0.0, 0.0, 0.0], "RPBE": [-3.6, -3.9, -4.1], "range": [3.6, 3.9, 4.1], "range_without_RPBE": [0.0, 0.0, 0.0]}}}, "in_rev-vdW-DF2": {"apart": {"Al(CH3)2Cl*": "Al to 2 Al and 2 Co; Cl to 1 Co", "Al(CH3)Cl*": "Al to 2 Al and 1 Co; Cl to 1 Co", "CH3*": "C to 1 Al and 2 Co"}, "along_the_path": {"before": {"parting_Al1–C2_Å": 1.99, "bonded": "Al to 2 Al and 2 Co; Cl to 1 Co"}, "top": {"eV_against_the_top_on_the_structures_mesh": 0.0, "parting_Al1–C2_Å": 2.27, "bonded": "Al to 1 Al and 2 Co; C to 1 Al; Cl to 1 Co"}, "after": {"eV_against_the_top_on_the_structures_mesh": -0.77, "parting_Al1–C2_Å": 3.75, "bonded": "Al to 2 Al and 1 Co; C to 1 Al and 2 Co; Cl to 1 Co"}}, "at_the_top": {"bonds_to_the_slab_Å": {"Al1–Co(s)": [2.35, 2.99], "Al1–Al(s)": [2.64], "C2–Al(s)": [2.21], "Cl10–Co(s)": [2.34]}, "own_bonds_Å": {"Al1–C2": 2.27, "Al1–C6": 1.96, "Al1–Cl10": 2.32}, "bader_charge_e": -0.1, "bader_charges_e": {"Al1": 2.1, "C2": -0.82, "C6": -0.7, "Cl10": -0.72}, "work_function_eV": {"clean": 5.0, "with_it": 4.79}, "d_band_centre_of_the_bonded_atoms_when_clean_eV": -0.72, "largest_move_of_a_slab_atom_Å": 0.14, "wavenumbers_cm-1": "89i 47 87 97 113 136 144 183 192 226 259 300 360 507 588 627 652 662 1168 1202 1324 1350 1394 1402 2693 2856 2923 2983 3003 3007", "structure_Å": "Al1 0.00 0.00 1.99; C2 -2.03 1.01 2.14; H3 -2.40 2.03 1.87; H4 -2.91 0.42 2.45; H5 -1.46 1.23 3.06; C6 0.98 0.39 3.64; H7 1.91 -0.21 3.67; H8 1.26 1.45 3.68; H9 0.40 0.15 4.55; Cl10 -0.96 -2.10 2.28; Al(s) -1.74 0.39 0.04; Co(s) 0.76 0.36 -0.21; Co(s) -0.91 -1.98 -0.06"}}, "doubts": ["Some of these results are doubtful; see the notes after them."], "notes_on_the_results": {"doubts": ["On PET-MAD the molecule broke as it landed in 31 of 112 tries, so it probably also has a faster way to split than this one."]}, "run_times": ["a search for a fragment's poses with the learned potential PET-MAD (74 atoms): 1,308 s on 16 vCPUs (AMD EPYC).", "a search for a step's saddles with the learned potential PET-MAD (74 atoms): 1,143 s on 16 vCPUs (AMD EPYC).", "rev-vdW-DF2 search for a saddle and its ends in our DFT code, with the learned potential PET-MAD choosing the steps, 2 runs (74 atoms): 487 to 563 s each on 16 vCPUs (AMD EPYC, Intel Xeon).", "rev-vdW-DF2 relaxation of a slab in our DFT code (64 atoms): 17 s on 16 vCPUs (AMD EPYC).", "rev-vdW-DF2 single point on a slab in our DFT code, with a search for lower electronic states, 3 runs (64 to 74 atoms): 11 to 405 s each on 16 vCPUs (AMD EPYC).", "r²SCAN+rVV10 single point on a slab in our DFT code, with a search for lower electronic states, 2 runs (64 to 74 atoms): 66 to 136 s each on 16 vCPUs (AMD EPYC).", "optB88-vdW single point on a slab in our DFT code, with a search for lower electronic states, 2 runs (64 to 74 atoms): 23 to 48 s each on 16 vCPUs (AMD EPYC).", "RPBE single point on a slab in our DFT code, with a search for lower electronic states, 2 runs (64 to 74 atoms): 18 to 38 s each on 16 vCPUs (AMD EPYC).", "searches for saddles and their ends with a learned potential, and not DFT (74 atoms): 25 s on one shared H100.", "rev-vdW-DF2 force constants of an adsorbate by finite differences in our DFT code, 2 runs (74 atoms): 486 to 552 s each on 16 vCPUs (AMD EPYC)."]}